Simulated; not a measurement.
{"formula": "Pd4Au3Pb", "space_group": "I4/mmm", "property": "plasma frequency and Fermi velocity", "method": {"name": "r²SCAN", "program": "The DFT code and BoltzTraP2 26.3.1", "known_error": "In our tests on 28 metals, its plasma frequencies missed the measured ones by 13% in the median and were mostly too high, most of all in the magnets Fe and FeSn, at 1.7 and 2.6 times the measured."}, "notes": ["BoltzTraP2 interpolated the bands from 918 irreducible k-points. The sums over the Fermi surface are at 300 K, without spin–orbit coupling. The plasma frequency is Drude's, unscreened. All electrons are taken to have one mean free path λ, which isn't calculated. Correlations that make electrons heavier are left out."], "structure": {"cell": {"a": 4.268, "c": 14.844}, "sites": [["Pd", "8g", 0, 0.5, 0.1263], ["Au", "2a", 0, 0, 0], ["Au", "4e", 0, 0, 0.2484], ["Pb", "2b", 0, 0, 0.5]], "relaxed_in": "r²SCAN", "starting_structure": "a calculated one from the Alexandria database"}, "values": {"plasma_frequency_eV": 5.29, "rms_fermi_velocity_1e5_m_per_s": 6.93, "resistivity_times_mean_free_path_1e-16_ohm_m2": 12.9, "lowest_plasma_frequency_eV": 5.04, "highest_plasma_frequency_eV": 5.76, "resistivity_times_mean_free_path_along_best_axis_1e-16_ohm_m2": 11.7, "resistivity_times_mean_free_path_along_worst_axis_1e-16_ohm_m2": 13.7}, "ground_state": {"method": "r²SCAN", "program": "dft", "energy_above_hull_meV_per_atom": 19, "magnetic_order": "none"}, "notes_on_the_results": {"notes": ["The plasma frequency is 5.04 eV in the ab plane and 5.76 along c, with a root mean square of 5.29. On their own k-mesh, these sums have 0.38 states per eV and atom at the Fermi level.", "The resistivity times λ is 13.7 × 10⁻¹⁶ Ω m² in the ab plane and 11.7 along c, with a harmonic mean of 12.9."]}, "run_times": {"this_property": ["r²SCAN single point with band energies, 2 runs (8 atoms, 400 k-points): 24 s (bands at 60 k-points) and 38 s (bands at 161 k-points) on 4 vCPUs (Intel Xeon).", "r²SCAN single point with band energies, 5 runs (8 atoms, 400 k-points): from 14 s (bands at 320 k-points) to 22 s (bands at 918 k-points) on 16 vCPUs (Intel Xeon), summing to 88 s.", "BoltzTraP2, band interpolation and Boltzmann transport, 4 runs (8 atoms, 4 bands): from 9 s (161 irreducible k-points) to 21 s (918 irreducible k-points) on 4 vCPUs (AMD EPYC), summing to 53 s.", "Together these used 31 vCPU-minutes."]}}